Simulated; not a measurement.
{"formula": "Sr2Zn5Ge", "space_group": "Cmcm", "property": "magnetic ground state among collinear orders", "method": {"name": "r²SCAN", "program": "dft", "known_error": "On metals with no moment on V to Ni or in an f shell in our tests, it told rightly whether a magnet has a net moment or is an antiferromagnet in 4 of 7, gave moments to 7 of 18 that have no magnetic order, and made weak magnets' moments several times too large. Its competing phases and elements may have used any of our builds. Put on one zero, their energies agreed within 0.13 meV per atom in nine of ten, but about one magnetic run in fifty ended in another state."}, "notes": ["The polarisation is averaged over about 0.1 eV.", "This is the lowest state found from two collinear starts."], "caution": "Some of these results are doubtful; see the notes after them.", "values": {"magnetic_order": "ferromagnetic", "kind_of_order_is_decided_in_this_method": false, "net_moment_μB_per_formula_unit": 0.38, "magnetisation_T": 0.026, "spin_polarisation_at_fermi_level_percent": 0}, "structure": {"cell": {"a": 4.588, "b": 16.39, "c": 9.015}, "sites": [["Sr", "4a", 0, 0, 0], ["Sr", "4c", 0, 0.2027, 0.25], ["Zn", "4c", 0, 0.4053, 0.25], ["Zn", "8f", 0, 0.1853, 0.6096], ["Zn", "8f", 0, 0.3482, 0.5153], ["Ge", "4c", 0, 0.5612, 0.25]], "relaxed_in": "r²SCAN", "starting_structure": "a calculated one from the Alexandria database"}, "ground_state": {"method": "r²SCAN", "program": "dft", "energy_above_hull_meV_per_atom": 69}, "notes_on_the_results": {"notes": ["The magnetic order is undecided, since no order with opposed spins was tried. The values are for parallel spins. The moment lies between the atoms. DFT often gives a metal weak moments that the real one lacks, so this one's may not be real."]}}